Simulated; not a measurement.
{"fragment": "SiN", "formula": "SiN", "face": "Al₃Sc(111)", "about": "Part of a survey of atoms and small clusters of C, B, Si and P, some with N or O, which a precursor or co-reactant might leave in the thermal atomic layer deposition of Al3Sc on itself. The slab was cut from the crystal at rev-vdW-DF2's lattice (a = 4.094 Å), and is 7.3 Å thick, with its lowest 50% of atoms held and Al and Sc outermost. In rev-vdW-DF2 it had the lowest surface energy of 9 endings of 5 low-index faces that aren't polar, each in its smallest cell, at chemical potentials midway between those of the film's equilibria with its two neighbouring solids. In rev-vdW-DF2's tests of this slab with Cl, CO and an adatom, a finer k-mesh than the energies' moved an energy of adsorption by up to 0.03 eV (2.3%), a wider cell (where the site was the same) by 0.04 eV (2.8%), and more held layers by 0.11 eV (7.6%), where the percentages are of those energies' mean size.", "method": "Plane-wave PAW DFT. rev-vdW-DF2 made the structures and vibrations, from starts that learned potentials proposed, and r²SCAN+rVV10, optB88-vdW and RPBE are single points on those structures. optB88-vdW is close kin to rev-vdW-DF2, so their agreement shows little, and RPBE has no dispersion, so it binds large fragments too weakly. A star marks what is adsorbed. Each fragment is alone in its cell on a clean face, where a film that grows is crowded and rough. Energies are electronic, with no zero-point energy unless they say so. The slab is Al48Sc16, with its lowest 32 atoms held, in a cell of 1.16 nm² by 22.5 Å, with a dipole correction. Its k-mesh is 2×2 shifted for structures and 3×3 shifted for energies, which are extrapolated from a Gaussian smearing of 0.2 eV. Each energy had a search for lower electronic states. rev-vdW-DF2's also tested for a magnet, and the other methods have spin only where it found one. Free molecules and solids were relaxed in rev-vdW-DF2 too, in cells and meshes of their own, and each method has one cutoff for them and the slab. Atoms count as bonded within 1.22 times the sum of their covalent radii plus 0.1 Å, and hollows of different stacking aren't told apart. Wavenumbers are with the slab held still, so by the reduced mass the stretch of a bond to one of its atoms is too low, by up to about half where that atom is much the lighter.", "search": "The learned potential PET-MAD relaxed 40 starts, which were made by docking it at random sites. It then tried 16 changes to the lowest. Another learned potential relaxed 48 more starts. DFT relaxed 4 of the proposed structures.", "known_errors": ["Against 9 binding energies of H, O and small molecules on Ru, Rh and Ir, derived from measurements, the mean absolute error was 0.33 eV (29% of the mean size) in rev-vdW-DF2, 0.49 (43%) in r²SCAN+rVV10, 0.33 (29%) in optB88-vdW and 0.29 (25%) in RPBE. In rev-vdW-DF2, all of them were too strong. RPBE's error is mostly that of NH₃ and two alkanes, which it binds too weakly or not at all. In rev-vdW-DF2, 7 differences between them of over 0.2 eV (0.61 on average) were 25% off, and 100% had the right sign. So rev-vdW-DF2 missed our pass mark (0.2 eV and 25%, with differences under 50% off and 85% right in sign). Trends between faces are barely tested. No measured case had a halogen, a precursor or a large ligand, or was on Mo or a compound.", "No measured case had B, Si, P, a bare cluster or a C–C scission, and the error in an energy of formation grows with each atom.", "A random 75 early fragments were searched again, about three times as hard and from another seed. In rev-vdW-DF2 that found a state over 0.1 eV lower (3% of a mean formation energy) in 6 of them, by at most 0.8 eV. The larger ones among them had had about 50 to 65 starts on PET-MAD, where later ones have 112."], "formation_energy_eV": {"reaction": "NH3(g) + SiH4(g) → SiN* + 3.5 H2(g)", "rev-vdW-DF2": -0.57, "r²SCAN+rVV10": -0.4, "optB88-vdW": -0.64, "RPBE": 0.08, "range": "0.72 eV, 170% of their mean size (0.24 eV without RPBE)", "signs": "differ, but only by RPBE's"}, "in_rev-vdW-DF2": {"bonded": "N to 2 Al and 1 Sc; Si to 3 Al", "bonds_to_the_slab_Å": {"N1–Al(s)": [1.94, 1.94], "N1–Sc(s)": [2.08], "Si2–Al(s)": [2.6, 2.67, 2.67]}, "own_bonds_Å": {"N1–Si2": 1.82}, "bader_charge_e": -2.03, "bader_charges_e": {"N1": -2.36, "Si2": 0.33}, "work_function_eV": {"clean": 4.43, "with_it": 4.5}, "d_band_centre_of_the_bonded_atoms_when_clean_eV": 1.95, "largest_move_of_a_slab_atom_Å": 0.2, "wavenumbers_cm-1": "107 188 285 402 460 652", "poses_and_their_eV_above_it_on_the_structures_mesh": [["N to 2 Al and 1 Sc; Si to 3 Al", 0.0], ["N to 2 Al and 1 Sc; Si to 3 Al", 0.02], ["N to 2 Al and 1 Sc; Si to 3 Al", 0.09], ["N to 2 Al and 1 Sc; Si to 2 Al and 1 Sc", 0.27]], "structure_Å": "N1 0.00 0.00 0.89; Si2 1.34 -0.77 1.85; Sc(s) -1.58 0.91 -0.10; Al(s) 1.30 1.05 -0.10; Al(s) -0.26 -1.65 -0.10; Al(s) 2.79 -1.61 -0.13"}, "run_times": ["a search for a fragment's poses with the learned potential PET-MAD (66 atoms): 155 s on 16 vCPUs (Intel Xeon).", "relaxations with a learned potential, and not DFT (66 atoms): 5 s on one shared H100.", "rev-vdW-DF2 relaxation of a slab, 5 runs (64 to 66 atoms): 17 to 65 s each on 16 vCPUs (AMD EPYC, Intel Xeon).", "rev-vdW-DF2 single point on a slab, with a search for lower electronic states, 3 runs (64 to 66 atoms): 12 to 219 s each on 16 vCPUs (AMD EPYC, Intel Xeon).", "r²SCAN+rVV10 single point on a slab, with a search for lower electronic states, 2 runs (64 to 66 atoms): 69 to 274 s each on 16 vCPUs (AMD EPYC, Intel Xeon).", "optB88-vdW single point on a slab, with a search for lower electronic states, 2 runs (64 to 66 atoms): 29 to 35 s each on 16 vCPUs (AMD EPYC).", "RPBE single point on a slab, with a search for lower electronic states, 2 runs (64 to 66 atoms): 25 to 34 s each on 16 vCPUs (AMD EPYC, Intel Xeon).", "rev-vdW-DF2 force constants of an adsorbate by finite differences in the DFT code (66 atoms): 283 s on 16 vCPUs (Intel Xeon)."]}